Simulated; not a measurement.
{"formula": "ZnSc2F8", "space_group": "C2/m", "property": "electric field gradients and quadrupole couplings", "method": {"name": "r²SCAN", "program": "dft", "known_error": "In our tests on 74 crystals, 83 quadrupole couplings of various elements lay typically 10% from the measured ones, and within 25% four times in five, though small ones can be far off."}, "notes": ["The gradients are for atoms at rest. Vzz is the tensor's principal value of largest size. A coupling is the size of eQVzz/h, for the isotope's tabulated quadrupole moment Q (Stone, IAEA, INDC(NDS)-0833, 2021). A site's number counts its element's sites in the structure's order.", "The remaining notes are on the crystal's structure and ground state.", "The gap of a halide in r²SCAN is typically 25 to 35% too narrow, by our tests."], "structure": {"cell": {"a": 8.576, "b": 6.507, "c": 4.941, "beta": 104.93}, "sites": [["Zn", "2a", 0, 0, 0], ["Sc", "4i", 0.3203, 0, 0.5704], ["F", "4i", 0.155, 0, 0.7827], ["F", "4i", 0.435, 0, 0.249], ["F", "8j", 0.1481, 0.1958, 0.2894]], "relaxed_in": "r²SCAN", "starting_structure": "a calculated one from the Alexandria database"}, "values": {"sites": {"Zn": {"Vzz_1e21_V_per_m2": -6.45, "asymmetry": 0.76, "isotope": "67Zn", "quadrupole_coupling_size_MHz": 19.0, "highest_NQR_line_MHz": 5.24}, "Sc": {"Vzz_1e21_V_per_m2": -4.02, "asymmetry": 0.47, "Vzz_axis": "at 17° to its shortest bond (to F)", "isotope": "45Sc", "quadrupole_coupling_size_MHz": 21.4, "highest_NQR_line_MHz": 4.48}, "F1": {"Vzz_1e21_V_per_m2": 9.89, "asymmetry": 0.01}, "F2": {"Vzz_1e21_V_per_m2": 3.98, "asymmetry": 0.64}, "F3": {"Vzz_1e21_V_per_m2": -6.29, "asymmetry": 0.49}}}, "ground_state": {"method": "r²SCAN", "program": "dft", "energy_above_hull_meV_per_atom": 35, "magnetic_order": "none"}, "run_times": {"this_property": ["r²SCAN single point with electric field gradients (11 atoms, 324 k-points): 17 s on 4 vCPUs (AMD EPYC)."]}}